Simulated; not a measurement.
{"formula": "V2MnGa", "space_group": "Immm", "property": "electric field gradients and quadrupole couplings", "method": {"name": "r²SCAN", "program": "dft", "known_error": "In our tests on 74 crystals, none a known magnet or with a U, 83 quadrupole couplings lay typically 10% from the measured ones, but small ones can be far off, and in four salts with nearly degenerate d orbitals Fe's Mössbauer splittings were mostly 1.6 to 3 times too large."}, "notes": ["The gradients are for atoms at rest. Vzz is the tensor's principal value of largest size. A coupling is the size of eQVzz/h, for the isotope's tabulated quadrupole moment Q (Stone, IAEA, INDC(NDS)-0833, 2021).", "The gradients are those of the magnetic state, whose order, uneven filling of the orbitals or slight distortion can give a site a gradient or an asymmetry that the structure's symmetry forbids. Where it makes a site's atoms differ, the largest is given. An NQR line leaves out the hyperfine field of that order, which would split it.", "The remaining notes are on the crystal's structure and ground state.", "r²SCAN can give a metal moments that are too large, or that the real one lacks, and can choose the wrong order.", "r²SCAN's large moments on V made several metals' volumes over 5% too large in our tests."], "caution": "Some of these results are doubtful; see the notes after them.", "values": {"sites": {"V": {"Vzz_1e21_V_per_m2": -1.51, "asymmetry": 0.57, "isotope": "51V", "quadrupole_coupling_size_MHz": 1.9, "highest_NQR_line_MHz": 0.393}, "Mn": {"Vzz_1e21_V_per_m2": -5.35, "asymmetry": 0.13, "isotope": "55Mn", "quadrupole_coupling_size_MHz": 42.7, "highest_NQR_line_MHz": 12.8}, "Ga": {"Vzz_1e21_V_per_m2": 3.7, "asymmetry": 0.63, "Vzz_axis": "along a", "isotope": "69Ga", "quadrupole_coupling_size_MHz": 15.3, "highest_NQR_line_MHz": 8.12}}}, "structure": {"cell": {"a": 3.18, "b": 4.133, "c": 8.375}, "sites": [["V", "4i", 0, 0, 0.2425], ["Mn", "2b", 0, 0.5, 0.5], ["Ga", "2d", 0.5, 0, 0.5]], "relaxed_in": "r²SCAN", "starting_structure": "a calculated one from the Alexandria database"}, "ground_state": {"method": "r²SCAN", "program": "dft", "energy_above_hull_meV_per_atom": 41, "magnetic_order": "antiferromagnetic"}, "notes_on_the_results": {"notes": ["By Löwdin's projections, Ga's p orbital along the axis of Vzz holds 0.85 electrons, and the two across it 1.01 each on average. These counts move charge from anions to cations, so they compare only between sites with like neighbours, and to about 0.03 electron. In our tests an imbalance of under 0.2 electron followed the gradient poorly.", "At V and Mn, a coarser mesh of k-points may change the gradient by up to a quarter, or by 0.04 × 10²¹ V/m² where it is small."]}, "run_times": {"this_property": ["r²SCAN single point with electric field gradients, 2 runs (8 atoms, spin-polarised): 38 s (1,600 k-points) and 50 s (3,528 k-points) on 16 vCPUs (AMD EPYC).", "r²SCAN single point (8 atoms, 780 k-points, spin-polarised): 22 s on 16 vCPUs (AMD EPYC).", "Together these used 29 vCPU-minutes."]}}